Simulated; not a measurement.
{"formula": "Ca2GaSn", "space_group": "Amm2", "property": "electric field gradients and quadrupole couplings", "method": {"name": "r²SCAN", "program": "dft", "known_error": "In our tests on 74 crystals, 83 quadrupole couplings of various elements lay typically 10% from the measured ones, and within 25% four times in five, though small ones can be far off."}, "notes": ["The gradients are for atoms at rest. Vzz is the tensor's principal value of largest size. A coupling is the size of eQVzz/h, for the isotope's tabulated quadrupole moment Q (Stone, IAEA, INDC(NDS)-0833, 2021). A site's number counts its element's sites in the structure's order.", "Spin–orbit coupling is left out, which can move the gradients at and beside Sn. In our tests it moved some heavy elements' by next to nothing, and Bi's in Bi₂Se₃ by over half."], "caution": "Some of these results are doubtful; see the notes after them.", "values": {"sites": {"Ca1": {"Vzz_1e21_V_per_m2": 0.42, "asymmetry": 0.65, "isotope": "43Ca", "quadrupole_coupling_size_MHz": 0.413, "highest_NQR_line_MHz": 0.085}, "Ca2": {"Vzz_1e21_V_per_m2": 0.96, "asymmetry": 0.15, "isotope": "43Ca", "quadrupole_coupling_size_MHz": 0.949, "highest_NQR_line_MHz": 0.203}, "Ga": {"Vzz_1e21_V_per_m2": -2.61, "asymmetry": 0.11, "Vzz_axis": "along c", "isotope": "69Ga", "quadrupole_coupling_size_MHz": 10.8, "highest_NQR_line_MHz": 5.41}, "Sn": {"Vzz_1e21_V_per_m2": -6.46, "asymmetry": 0.97}}}, "structure": {"cell": {"a": 4.345, "b": 4.593, "c": 11.36}, "sites": [["Ca", "2a", 0, 0, 0], ["Ca", "2b", 0.5, 0, 0.2784], ["Ga", "2a", 0, 0, 0.7176], ["Sn", "2b", 0.5, 0, 0.5676]], "relaxed_in": "r²SCAN", "starting_structure": "a calculated one from the Materials Project"}, "ground_state": {"method": "r²SCAN", "program": "dft", "energy_above_hull_meV_per_atom": 17, "magnetic_order": "none"}, "notes_on_the_results": {"notes": ["By Löwdin's projections, Ga's p orbital along the axis of Vzz holds 0.91 electrons, and the two across it 0.83 each on average. These counts move charge from anions to cations, so they compare only between sites with like neighbours, and to about 0.03 electron. In our tests an imbalance of under 0.2 electron followed the gradient poorly.", "At Ca1, Ca2 and Sn, a coarser mesh of k-points may change the gradient by up to a quarter, or by 0.04 × 10²¹ V/m² where it is small.", "Where the asymmetry is near 1, Vzz's sign and axis say little."]}, "run_times": {"this_property": ["r²SCAN single point with electric field gradients, 2 runs (4 atoms): 15 s (3,600 k-points) and 34 s (9,000 k-points) on 16 vCPUs (AMD EPYC).", "r²SCAN single point (4 atoms, 1,944 k-points): 40 s on 4 vCPUs (AMD EPYC).", "Together these used 16 vCPU-minutes."]}}